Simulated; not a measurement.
{"formula": "ScAlO3", "space_group": "R-3", "property": "orbital make-up of the electronic states", "method": {"name": "r²SCAN, with Löwdin's projections of the states", "program": "our DFT code", "known_error": "In our tests on 61 crystals, our DFT code and VASP agreed within 0.05 eV on a centre and 1 point on a share nine times in ten, but another choice of orbitals often changes a share by 10 to 60% of itself, and typically moves a centre by 0.1 eV, or by 0.3 for an early metal's d and 0.7 for a metal's p."}, "notes": ["Our DFT code projects the states on free atoms' orbitals, made orthogonal by Löwdin's method, and our own script averages over energy, so counts and shares are approximate.", "A shell's centre is the mean energy of the middle 80% of its filled states, over all its element's atoms, and its marks are the means around their 10% and 90% points. Its count includes its share of the bonds, so a formally empty shell has one too.", "What a shell has below the lowest energy that is counted, as in the 2s bands of N, O and F, is left out, so its count can be short.", "Energies are from the valence-band top, and states are counted down to −12 eV. A shell may have gaps between its marks, so its centre is a mean and needn't be a level. Weight in a distant band can pull a mark far out, and the centre too.", "The shares of the highest filled and the lowest empty state are means over any states that are degenerate with them. Those within 0.3 eV can differ, since a flatter band nearby can outweigh that state.", "The rest of the states lies in shells that aren't named, such as most elements' outer s, or in no orbital, as between the atoms. Most metals' empty p shells aren't projected on, so their neighbours' counts and shares take in part of that weight.", "The d shell of Sc is wide enough to take in part of the neighbours' states, so its weight in the filled states can be too high.", "The remaining notes are on the crystal's structure and ground state.", "The gap in r²SCAN is typically 20 to 30% too narrow, by our tests."], "values": {"filled_shells": {"Sc 3d": {"electrons_per_atom": 1.2, "centre_eV": -2.39, "lower_mark_eV": -4.5, "upper_mark_eV": -0.8}, "Al 3p": {"electrons_per_atom": 0.6, "centre_eV": -3.26, "lower_mark_eV": -4.3, "upper_mark_eV": -1.3}, "O 2p": {"electrons_per_atom": 5.1, "centre_eV": -1.96, "lower_mark_eV": -4.4, "upper_mark_eV": -0.3}}, "shares_within_0.3_eV_of_the_valence_band_top_percent": {"O 2p": 95, "Sc 3d": 2, "the rest": 2}, "shares_within_0.3_eV_of_the_conduction_band_bottom_percent": {"Sc 3d": 88, "O 2p": 7, "Al 3p": 1, "the rest": 4}, "shares_of_the_highest_filled_state_percent": {"O 2p": 96, "Sc 3d": 2, "the rest": 2}, "shares_of_the_lowest_empty_state_percent": {"Sc 3d": 87, "O 2p": 8, "Al 3p": 1, "the rest": 4}}, "structure": {"cell": {"a": 5.031, "c": 13.729}, "sites": [["Sc", "6c", 0, 0, 0.1382], ["Al", "6c", 0, 0, 0.347], ["O", "18f", 0.0189, 0.3776, 0.9221]], "relaxed_in": "r²SCAN", "starting_structure": "a calculated one from the Open Quantum Materials Database"}, "ground_state": {"method": "r²SCAN", "program": "our DFT code", "energy_above_hull_meV_per_atom": 70, "magnetic_order": "none"}, "notes_on_the_results": {"notes": ["The remaining notes are on the crystal's structure and ground state.", "Another structure of this formula, a measured one (COD 1544886) in space group Pnma, lies 55 meV per atom below the crystal."]}, "run_times": {"this_property": ["Our DFT code, r²SCAN single point with density of states (10 atoms, 6×6×6 k-mesh, 14×14×14 k-mesh for the density of states): 9 s on 16 vCPUs (AMD EPYC)."]}}